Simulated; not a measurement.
{"formula": "Ag3PuI2F6", "space_group": "C2/m", "property": "orbital make-up of the electronic states", "method": {"name": "r²SCAN+U (U = 1 eV on Pu), with Löwdin's projections of the states", "program": "dft", "known_error": "We haven't tested it with a U on an f shell, and without a U another choice of orbitals often changes a share by 10 to 60% of itself, and typically moves a centre by 0.1 eV, or by 0.3 for an early metal's d and 0.7 for a metal's p."}, "notes": ["The DFT code projects the states on free atoms' orbitals, made orthogonal by Löwdin's method, and our own script averages over energy, so counts and shares are approximate.", "A shell's centre is the mean energy of the middle 80% of its filled states, over all its element's atoms, and its marks are the means around their 10% and 90% points. Its count includes its share of the bonds, so a formally empty shell has one too.", "What a shell has below the lowest energy that is counted, as in the 2s bands of N, O and F, is left out, so its count can be short.", "Energies are from the valence-band top, and states are counted down to −12 eV. A shell may have gaps between its marks, so its centre is a mean and needn't be a level. Weight in a distant band can pull a mark far out, and the centre too.", "The U lowers the filled states of the shell that it acts on and raises the empty ones, so these figures depend on its size.", "In reality the 5f states of Pu are much changed by spin–orbit coupling and by correlation, which are left out, so their figures are only a rough guide.", "The shares of the highest filled and the lowest empty state are means over any states that are degenerate with them. Those within 0.3 eV can differ, since a flatter band nearby can outweigh that state.", "The rest of the states lies in shells that aren't named, such as most elements' outer s, or in no orbital, as between the atoms. Most metals' empty p shells aren't projected on, so their neighbours' counts and shares take in part of that weight.", "The d shell of Pu is wide enough to take in part of the neighbours' states, so its weight in the filled states can be too high.", "These states are calculated without spin–orbit coupling, which would split I 5p, and could mix or swap the make-up of the band edges.", "The remaining notes are on the crystal's structure and ground state.", "The ground state's two gaps alone don't show whether spin–orbit coupling has inverted the bands.", "r²SCAN+U can choose the wrong magnetic order, or give one to a crystal that really has none."], "caution": "The crystal's structure or ground state is in some doubt; see the notes after the results.", "structure": {"cell": {"a": 14.567, "b": 7.293, "c": 4.961, "beta": 91.9}, "sites": [["Ag", "2a", 0, 0, 0], ["Ag", "4f", 0.25, 0.25, 0.5], ["Pu", "2d", 0, 0.5, 0.5], ["I", "4i", 0.1864, 0, 0.1368], ["F", "4i", 0.3759, 0, 0.6941], ["F", "8j", 0.0527, 0.2935, 0.7483]], "relaxed_in": "r²SCAN+U (U = 1 eV on Pu)", "starting_structure": "a calculated one from the Alexandria database"}, "values": {"filled_shells": {"Ag 4d": {"electrons_per_atom": 9.9, "centre_eV": -2.34, "lower_mark_eV": -3.7, "upper_mark_eV": -1.2}, "Pu 6d": {"electrons_per_atom": 1.2, "centre_eV": -5.4, "lower_mark_eV": -6.0, "upper_mark_eV": -4.5}, "Pu 5f": {"electrons_per_atom": 4.5, "centre_eV": -3.67, "lower_mark_eV": -5.1, "upper_mark_eV": -2.1}, "I 5p": {"electrons_per_atom": 5.3, "centre_eV": -2.03, "lower_mark_eV": -4.2, "upper_mark_eV": -0.5}, "F 2p": {"electrons_per_atom": 5.4, "centre_eV": -4.64, "lower_mark_eV": -5.7, "upper_mark_eV": -3.4}}, "shares_within_0.3_eV_of_the_valence_band_top_percent": {"I 5p": 49, "Ag 4d": 36, "F 2p": 2, "Pu 5f": 1, "the rest": 12}, "shares_within_0.3_eV_of_the_conduction_band_bottom_percent": {"Pu 5f": 97, "F 2p": 1, "the rest": 1}, "shares_of_the_highest_filled_state_percent": {"I 5p": 47, "Ag 4d": 36, "F 2p": 3, "Pu 5f": 1, "the rest": 13}, "shares_of_the_lowest_empty_state_percent": {"Pu 5f": 99, "the rest": 1}, "other_spins_edge_below_the_valence_band_top_eV": 0.02, "other_spins_edge_above_the_conduction_band_bottom_eV": 0.45, "top_and_bottom_have_opposite_spins": false}, "ground_state": {"method": "r²SCAN+U", "program": "dft", "energy_above_hull_meV_per_atom": 114, "magnetic_order": "ferromagnetic", "kind_of_order_is_decided_in_this_method": false}, "notes_on_the_results": {"notes": ["The remaining notes are on the crystal's structure and ground state.", "The ground state's moments on plutonium are the spins alone, without the orbital moments that spin–orbit coupling brings. The real moments on plutonium, and their order, may be quite different, or they may vanish.", "The magnetic order is undecided, since the lowest states are too close to rank with confidence.", "The electrons with a U may settle in several states, and this is the lowest that a search found in this cell."]}, "run_times": {"this_property": ["r²SCAN+U single point with density of states (12 atoms, 252 k-points, 891-point k-mesh for the density of states, spin-polarised): 3.5 min on 16 vCPUs (Intel Xeon)."]}}